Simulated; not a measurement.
{"material": "amorphous Zn₀.₆Si₀.₄O₁.₄ on 4H-SiC", "family": "amorphous insulators on GaN and silicon carbide", "design": {"channel": "4H-SiC", "host": "Zn", "guest": "Si", "share": 0.4, "nitrogen": 0}, "what": "band alignment of amorphous Zn₀.₆Si₀.₄O₁.₄ on 4H-SiC(0001)", "method": "The line-up is the mean of 10 stacks in r²SCAN, and the insulator's edges are the median of 6 vibrating cells in dielectric-dependent PBE0. All were quenched with the learned potential PET-MAD. The channel's edges are HSE06's, with spin–orbit coupling. The code is our DFT code, but for the channel's lattice and spin–orbit shift and the permittivity, which are VASP's. The interfaces are abrupt, with no interlayer. A stack has a gap if r²SCAN gives it over 0.3 eV at its one k-point. The others are averaged in, and the barriers are unsound if they are the majority. The optical permittivity is from r²SCAN in VASP.", "check_against_measurements": {"summary": "Barriers for holes were compared with 18 photoemission values from three groups, mostly of simple oxides on GaN. A change of insulator within one group's values was 0.63 eV off, against 1.03 eV for predicting no change, but among the metal oxides alone it was hardly better than predicting no change. Barriers for electrons failed the same check (1.6 eV off, no better than no change), and oxynitrides, the interface's own dipole and the other properties are unchecked.", "properties": {"barrier for holes": {"bar": "missed, with an error in a change of 0.63 eV, where 0.5 was allowed and predicting no change gives 1.03", "least_change_taken_as_resolved": "0.65 eV"}}, "failed": {"barrier for electrons": "an error in a change of 1.63 eV, against a bar of 0.50 and 1.60 for predicting no change"}}, "known_limit": "Against 12 measured cases on GaN and SiC, ten of this method's conduction edges were within about 0.8 eV, as often high as low. MgO's was about 3 eV too low, and that of an oxide of Al and Ti 1.5 eV too high. So a change in the barrier for electrons between insulators was no better than predicting none.", "caveats": ["By our own rule, a cell is partly crystallised if its cations' strongest Bragg peak is over half a perfect crystal's. Glassy ones have 0.15 to 0.4 of it, and some lie between.", "The hybrid's gaps of these glasses can miss those of real films by about 2 eV either way. Silica's is 9.9 eV against a measured 8.9 (Afanas'ev and Stesmans, 2000), and MgO's barriers on GaN are 2.3 eV for holes and 0.1 for electrons, against a measured 1.2 and 2.8 (Supardan and colleagues, 2019)."], "percent_of_stacks_with_a_gap": 100.0, "channel_gap_ev": 3.137, "values": {"electron_barrier_ev": 0.269, "hole_barrier_ev": 2.485, "insulator_gap_ev": 5.891, "density_g_cm3": 3.671, "optical_permittivity": 2.754}, "standard_errors_of_sampling": {"electron_barrier_ev": 0.115, "hole_barrier_ev": 0.151, "insulator_gap_ev": 0.115, "density_g_cm3": 0.053, "optical_permittivity": 0.028}, "partly_crystallised_but_counted_with_the_rest": {"stacks": "0 of 10", "cells_of_the_glass": "0 of 6"}, "definitions": "The barrier for holes is the channel's valence edge less the insulator's, and that for electrons is the insulator's conduction edge less the channel's. By our own rule, the glass's valence edge passes over one filled level for every 20 anions, which in oxides usually puts it 0.2 to 0.7 eV under the highest, and with nitrogen can put it further. Its conduction edge passes over up to as many empty levels that are spread over fewer than ten atoms.", "run_times": ["r²SCAN and HSE06 on the channel's crystal in our DFT code (8 atoms): 8 s on 16 vCPUs (Intel Xeon).", "melt, quench and vibrations of the glass with PET-MAD, 6 runs (127 atoms): 2,845 to 3,026 s each on 4 vCPUs (AMD EPYC).", "r²SCAN relaxation of the glass in our DFT code, 6 runs (127 atoms): 466 to 552 s each on 16 vCPUs (AMD EPYC, Intel Xeon).", "levels of the glass in our DFT code, once with HSE06 and twice with dielectric-dependent PBE0, 6 runs (127 atoms): 373 to 699 s each on 16 vCPUs (AMD EPYC).", "melt and quench of the insulator on the channel with PET-MAD, 10 runs (300 atoms): 920 to 1,855 s each on 16 vCPUs (AMD EPYC, Intel Xeon).", "r²SCAN relaxation of the stack in our DFT code, 10 runs (396 atoms): 322 to 882 s each on 16 vCPUs (Intel Xeon)."]}